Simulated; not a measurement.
{"formula": "Cu6FeO8", "space_group": "Fm-3m", "property": "relaxed structure and formation energy", "method": {"name": "r²SCAN+U (U = 2.5 eV on Fe)", "program": "dft", "known_error": "On oxides and halides with a U in our tests, it missed measured formation enthalpies by 0.03 eV per atom and volumes by 1% on average. Its competing phases and elements may have used any of our builds. Put on one zero, their energies agreed within 0.13 meV per atom in nine of ten, but about one magnetic run in fifty ended in another state."}, "notes": ["A learned potential took the relaxation's first steps, and DFT finished it. No distortion of lower symmetry was looked for, except any that an order of spins or orbitals brings, so the crystal may be unstable against one.", "The hull is built from a list of measured and predicted phases of these elements, in the same method. Most of those were relaxed by a learned potential and then loosely by DFT, which in a few left the potential's cell as it was.", "The energies of the metals with a U, and of O₂, F₂ and Cl₂, each have a shift that is fitted to measured formation enthalpies.", "The formation energy is relative to fcc Cu, Fe's fitted energy and O₂'s fitted energy.", "Our list of phases has no other structure of this formula, so none was compared.", "r²SCAN binds monovalent Cu in oxides too weakly against divalent Cu and the metal, by about 0.1 eV for each Cu atom in our test against measurement. So it makes Cu₂O unstable against CuO and Cu, though the real one is stable.", "r²SCAN+U can choose the wrong magnetic order, or give one to a crystal that really has none."], "caution": "Some of these results are doubtful; see the notes after them.", "values": {"formation_energy_eV_per_atom": -0.92, "energy_above_hull_meV_per_atom": 47, "band_gap_eV": 0.0, "states_at_fermi_level_per_eV_per_atom": 0.06, "unenhanced_sommerfeld_coefficient_mJ_per_K2_per_mol_of_atoms": 0.14, "density_g_per_cm3": 5.09, "volume_Å3_per_atom": 12.28, "magnetic_order": "ferrimagnetic", "kind_of_order_is_decided_in_this_method": true, "net_moment_μB_per_formula_unit": 3.99, "dimensions_of_bonding": 3, "is_polar": false, "nearest_neighbours_Å": {"Cu–O": 1.89, "Fe–O": 2.18}, "neighbours": {"Cu": "4 O at 1.89 Å [CuO₄ square, angles 83 to 97°]", "Fe": "8 O at 2.18 Å [FeO₈ cube]", "O": "3 Cu at 1.89 Å and 1 Fe at 2.18 Å"}, "shortest_distances_of_other_pairs_Å": {"Cu–Cu": 3.19, "Cu–Fe": 3.19}, "lowest_mixture_of_other_formulas": [{"formula": "CuO", "space_group": "C2/c", "share_of_atoms": 0.6, "formation_energy_eV_per_atom": -0.845, "structure_is_from": "the Materials Project"}, {"formula": "Cu3O4", "space_group": "P2_1/c", "share_of_atoms": 0.233, "formation_energy_eV_per_atom": -0.753, "structure_is_by_analogy": true}, {"formula": "Fe2O3", "space_group": "R-3c", "share_of_atoms": 0.167, "formation_energy_eV_per_atom": -1.703, "structure_is_from": "the Materials Project"}], "energy_above_that_mixture_meV_per_atom": 47}, "structure": {"cell": {"a": 9.032}, "sites": [["Cu", "24d", 0, 0.25, 0.25], ["Fe", "4a", 0, 0, 0], ["O", "32f", 0.1392, 0.1392, 0.1392]], "relaxed_in": "r²SCAN+U (U = 2.5 eV on Fe)", "before_relaxation": {"source": "a calculated one, made by putting other elements into a structure from the Materials Project or the Crystallography Open Database and relaxing it with the learned potential PET-OMat", "space_group": "Fm-3m", "cell": {"a": 9.108}, "sites": [["Cu", "24d", 0, 0.25, 0.25], ["Fe", "4a", 0, 0, 0], ["O", "32f", 0.1395, 0.1395, 0.1395]]}}, "notes_on_the_results": {"notes": ["The states at the Fermi level are averaged over about 0.1 eV. Its bands overlap so little that this average may be what gives it most of them, so they and the Sommerfeld coefficient are only rough.", "Through its 4 O, Cu shares edges with 2 Fe, and corners with 8 Cu (Cu–O–Cu 115°). Through its 8 O, Fe shares edges with 12 Cu.", "In its magnetic order, a distortion strains the crystal by up to 0.6% and shifts atoms by up to 0.04 Å, which is averaged out in the structure that is given. Before that averaging, 5/6 of Cu has 4 O at 1.91 Å and 1/6 has 4 O at 1.86 Å; Fe has 8 O (4 at 2.15 and 4 at 2.20 Å).", "Occupations of the d shells' natural orbitals, out of 1 for each spin, with U = 2.5 eV on Fe: Fe, majority 1.00 × 3, 0.99 × 2 and minority 0.25, 0.23, 0.22, 0.04, 0.03.", "The electrons with a U may settle in several states, and this is the lowest that a search found in this cell.", "It has no gap, as the valence and conduction bands overlap, by at least 0.14 eV.", "The crystal comes out as a metal with its U, which suits insulators: a U favours moments, and an order of charges or orbitals that would open a gap can be missed."]}, "run_times": {"relaxation_and_ground_state": ["r²SCAN+U single point, 26 runs (15 atoms): from 7 s to 68 s (both of those: 5×5×5 k-mesh, spin-polarised, light settings) on 4 vCPUs (AMD EPYC), summing to 9.4 min.", "r²SCAN+U single point, 49 runs (spin-polarised): from 8 s (15 atoms, 5×5×5 k-mesh, light settings) to 55 s (30 atoms, 72 k-points, light settings) on 16 vCPUs (AMD EPYC), summing to 16 min.", "r²SCAN+U search for the lowest filling of the orbitals, 3 runs (15 atoms, 16 k-points, spin-polarised, light settings): 8 to 70 s each on 4 vCPUs (AMD EPYC), summing to 97 s.", "r²SCAN+U relaxation, 16 runs (spin-polarised): from 9 s (15 atoms, 6×6×6 k-mesh, 4 steps) to 2.7 min (15 atoms, 192 k-points, 20 steps) on 16 vCPUs (AMD EPYC), summing to 12 min.", "r²SCAN+U single point (15 atoms, 4×4×4 k-mesh, spin-polarised): 26 s on 4 vCPUs (AMD EPYC).", "r²SCAN+U single point, 9 runs (spin-polarised, light settings): from 1.7 min (15 atoms, 144 k-points) to 6.7 min (30 atoms, 72 k-points) on 16 vCPUs (AMD EPYC), summing to 32 min.", "r²SCAN+U single point with band energies, 2 runs (15 atoms, 8×8×8 k-mesh, spin-polarised): 44 s (bands at 10 k-points) and 60 s (bands at 320 k-points) on 16 vCPUs (AMD EPYC).", "Together these used 17 vCPU-hours."]}}